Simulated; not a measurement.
{"formula": "Na2CaPbF6", "space_group": "R3", "property": "relaxed structure and formation energy", "method": {"name": "r²SCAN", "program": "dft", "known_error": "On oxides and halides in our tests, it missed measured formation enthalpies by 0.07 eV per atom and volumes by 1% on average. Its competing phases and elements may have used any of our builds. Put on one zero, their energies agreed within 0.13 meV per atom in nine of ten, but about one magnetic run in fifty ended in another state."}, "notes": ["A learned potential took the relaxation's first steps, and DFT finished it. No distortion of lower symmetry was looked for, except any that an order of spins or orbitals brings, so the crystal may be unstable against one.", "The values with spin–orbit coupling rest on a further run, with no atom moved. All the others leave it out. In our tests on four compounds of Pb, formation energies lay 0.12 eV per atom below measured enthalpies on average without the coupling, and 0.03 below with it.", "The hull is built from a list of measured and predicted phases of these elements, in the same method. Most of those were relaxed by a learned potential and then loosely by DFT, which in a few left the potential's cell as it was.", "Without spin–orbit coupling, which lowers free atoms of Tl, Pb, Bi and Po, the cohesive energy is too high.", "A label such as Na1 counts that element's sites, in the structure's order.", "The formation energy is relative to bcc Na, fcc Ca, fcc Pb and F₂ molecules.", "Our list of phases has no other structure of this formula, so none was compared.", "Without spin–orbit coupling, the gap in r²SCAN of a halide of Tl or Pb is typically about 10% too narrow.", "With spin–orbit coupling a gap in r²SCAN is usually too narrow, so it needn't be nearer the real one than the gap without."], "values": {"formation_energy_eV_per_atom": -3.171, "energy_above_hull_meV_per_atom": 51, "cohesive_energy_eV_per_atom": 4.4, "band_gap_eV": 5.26, "gap_is_direct": true, "least_direct_gap_eV": 5.26, "density_g_per_cm3": 4.43, "volume_Å3_per_atom": 15.25, "magnetic_order": "none", "formation_energy_with_spin_orbit_eV_per_atom": -3.134, "band_gap_with_spin_orbit_eV": 4.87, "least_direct_gap_with_spin_orbit_eV": 4.87, "dimensions_of_bonding": 3, "is_polar": true, "nearest_neighbours_Å": {"Na–F": 2.22, "Ca–F": 2.27, "Pb–F": 2.45}, "neighbours": {"Na1": "6 F (3 at 2.22 and 3 at 2.35 Å) [NaF₆ octahedron, angles 80 to 104°]", "Na2": "6 F (3 at 2.29 and 3 at 2.33 Å) [NaF₆ octahedron, angles 76 to 106°]", "Ca": "6 F (3 at 2.27 and 3 at 2.28 Å) [CaF₆ octahedron, angles 78 to 104°]", "Pb": "6 F (3 at 2.45 and 3 at 2.46 Å) [PbF₆ octahedron, angles 76 to 110°]", "F1": "2 Na at 2.22 and 2.33 Å, 1 Ca at 2.28 Å and 1 Pb at 2.45 Å", "F2": "1 Ca at 2.27 Å, 2 Na at 2.29 and 2.35 Å and 1 Pb at 2.46 Å"}, "shortest_distances_of_other_pairs_Å": {"Na–Ca": 3.21, "Na–Pb": 3.29}, "lowest_mixture_of_other_formulas": [{"formula": "NaF", "space_group": "Fm-3m", "share_of_atoms": 0.4, "formation_energy_eV_per_atom": -2.951, "structure_is_from": "the Materials Project"}, {"formula": "CaF2", "space_group": "Fm-3m", "share_of_atoms": 0.3, "formation_energy_eV_per_atom": -4.245, "structure_is_from": "the Materials Project"}, {"formula": "PbF2", "space_group": "Fm-3m", "share_of_atoms": 0.3, "formation_energy_eV_per_atom": -2.557, "structure_is_from": "the Materials Project"}], "energy_above_that_mixture_meV_per_atom": 51}, "structure": {"cell": {"a": 5.915, "c": 15.099}, "sites": [["Na", "3a", 0, 0, 0], ["Na", "3a", 0, 0, 0.4962], ["Ca", "3a", 0, 0, 0.7088], ["Pb", "3a", 0, 0, 0.2182], ["F", "9b", 0.0367, 0.2955, 0.6048], ["F", "9b", 0.0386, 0.6708, 0.7705]], "relaxed_in": "r²SCAN", "before_relaxation": {"source": "a calculated one from the Alexandria database", "space_group": "R3", "cell": {"a": 5.997, "c": 15.645}, "sites": [["Na", "3a", 0, 0, 0], ["Na", "3a", 0, 0, 0.4972], ["Ca", "3a", 0, 0, 0.7077], ["Pb", "3a", 0, 0, 0.2143], ["F", "9b", 0.0236, 0.2931, 0.6078], ["F", "9b", 0.0358, 0.6758, 0.7711]]}}, "notes_on_the_results": {"notes": ["Through its 6 F, Na1 shares a face with 1 Pb, edges with 3 Ca, and corners with 6 Na (Na–F–Na 130 to 140°) and 3 Pb. Through its 6 F, Na2 shares a face with 1 Ca, edges with 3 Pb, and corners with 6 Na (Na–F–Na 130 to 140°) and 3 Ca. Through its 6 F, Ca shares a face with 1 Na, edges with 3 Na, and corners with 3 Na and 6 Pb. Through its 6 F, Pb shares a face with 1 Na, edges with 3 Na, and corners with 3 Na and 6 Ca.", "No moments survive from a start with parallel spins.", "The band gap is direct, at the zone-boundary point k = (0, 0, 1.5). The valence bands are as high at a point near k = (0.14, 0.05, 1.5), to within 0.01 eV. Here k is in the reciprocal axes of the conventional cell."]}, "run_times": {"relaxation_and_ground_state": ["The learned potential PET-MAD, first guess at the structure, which DFT may not use (10 atoms): 18 s on 4 vCPUs (AMD EPYC).", "r²SCAN single point, 3 runs (10 atoms): from 9 s (50 k-points) to 18 s (320 k-points) on 4 vCPUs (Intel Xeon), summing to 40 s.", "r²SCAN relaxation (10 atoms, 4×4×4 k-mesh, 7 steps): 20 s on 4 vCPUs (Intel Xeon).", "r²SCAN single point with band energies, 3 runs (10 atoms, 4×4×4 k-mesh): from 10 s (bands at 7 k-points) to 28 s (bands at 82 k-points) on 4 vCPUs (Intel Xeon), summing to 54 s.", "r²SCAN+SOC single point with band energies, 2 runs (10 atoms, 50 k-points): 5 s (bands at 10 k-points) and 14 s (with a search for the band edges over many further k-points) on 16 vCPUs.", "Together these used 14 vCPU-minutes."]}}